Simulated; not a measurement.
{"formula": "Ba3Ru2IrO9", "space_group": "R-3m", "property": "lattice thermal conductivity", "of": {"temperature_K": 300}, "method": {"name": "harmonic phonons by finite displacements in r²SCAN", "program": "Our DFT code for the forces and phonopy 4.13 for the interpolation, with our own scripts for the force constants and sums", "known_error": "In our tests of r²SCAN, 11 of 136 crystals with a measured structure had an imaginary mode, and in 7 crystals whose lowest mode was at 20i to 73i cm⁻¹, VASP's lay within 9 cm⁻¹ of it."}, "notes": ["The electrons are smeared by 0.15 eV, which weakens any anomaly that comes from the Fermi surface.", "The k-points can move a metal's low modes far: in our tests a denser mesh raised one by half in one metal, and made a large imaginary one real in another.", "The spectrum is that of this magnetic state, and weak moments that the real metal lacks could hide an instability.", "Wavevectors q are in the reciprocal axes of the conventional cell.", "The values leave out spin–orbit coupling.", "The remaining notes are on the crystal's structure and ground state.", "Without a U, r²SCAN can turn an insulating oxide or halide with moments into a metal.", "The magnetic orders were compared without spin–orbit coupling, which is strong on Ru, and can change which is lowest.", "r²SCAN can give a metal moments that are too large, or that the real one lacks, and can choose the wrong order."], "caution": "The crystal's structure or ground state is in some doubt; see the notes after the results.", "values": {"conductivity_W_per_m_K": null}, "structure": {"cell": {"a": 5.766, "c": 21.775}, "sites": [["Ba", "3a", 0, 0, 0], ["Ba", "6c", 0, 0, 0.2185], ["Ru", "6c", 0, 0, 0.383], ["Ir", "3b", 0, 0, 0.5], ["O", "9e", 0.5, 0, 0], ["O", "18h", 0.1564, 0.8436, 0.5593]], "relaxed_in": "r²SCAN", "starting_structure": "a calculated one, made by putting other elements into a structure from the Materials Project or the Crystallography Open Database and relaxing it with the learned potential PET-OMat"}, "ground_state": {"method": "r²SCAN", "program": "our DFT code", "energy_above_hull_meV_per_atom": 0, "magnetic_order": "antiferromagnetic"}, "notes_on_the_results": {"notes": ["No conductivity was calculated, since the Boltzmann equation needs every phonon to be real.", "There are imaginary modes at 1 of the 4 wavevectors that were calculated. The lowest calculated mode is 30i cm⁻¹ at q = (0, 0, 3/2). It has 43% of its kinetic energy on O, 34% on Ru and 24% on Ba, and moves the atoms mostly perpendicular to c. O moves furthest. So in r²SCAN the crystal would distort at 0 K, but that functional can invent such a mode in a magnetic metal. In our test it gave a stable ferromagnet (hcp Co) a mode of about 250i cm⁻¹ in two codes, where PBEsol has a real one at 266 cm⁻¹.", "The remaining notes are on the crystal's structure and ground state.", "The Ru ions lie on a symmetry axis and, by a rough count from the net moment, may have their d level partly filled, and no run started from a Jahn–Teller distortion that alternates from ion to ion. So r²SCAN could have missed a gap that needs such a distortion, or an order of the orbitals or charges."]}, "run_times": {"this_property": ["Our DFT code, r²SCAN single point, 65 runs (spin-polarised): from 22 s (30 atoms, 100 k-points) to 4.7 min (30 atoms, 392 k-points) on 16 vCPUs (AMD EPYC), summing to 2.6 h.", "phonopy, phonon spectrum and thermal properties from given force constants (15 atoms): 3 s on 4 vCPUs (AMD EPYC).", "phonopy, phonon density of states from given force constants (15 atoms): 2 s on 4 vCPUs (AMD EPYC).", "Together these used 41 vCPU-hours."]}}